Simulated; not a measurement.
{"subject": "A step of wet etching: the Si–H bond of Si(GeH₃)₂(OH)–H, attacked in water by OH⁻, with 3 further water molecules", "context": "The cluster is a free molecule that stands for one site of SiGe, with no lattice to hold it. The etchant is met in TMAH, KOH and ammonia baths. Clusters and etchants are crossed systematically, so this needn't be a workable etch, and one step's rate isn't a film's etch rate.", "cluster_smiles": "O[Si:1]([GeH3])([GeH3])[H:2]", "etchant_smiles": "[OH-:3]", "numbered_atoms": "1 is the centre, 2 leaves it, and 3 or an atom like it attacks. Protons on N, O, S and halogens are free to move, so the names are of the starting forms.", "total_charge": -1, "method": {"search": "A learned potential (OrbMol-v2), with a correction for the solvent that we fitted to DFT, searched at random for the complexes, intermediates and saddles, with protons passing directly or by way of the other molecules. It kept only paths on which the named etchant breaks the named bond, though a water may bind the centre too, and which leave the cluster's other bonds whole. So an attack by another of the molecules, on another bond or on a capping group may be faster. Most of that search ran on a quicker network that we taught to copy the potential, which then refined the lowest. All structures are closed shells, so no path by way of radicals, or of the solid's own electrons and holes, was searched.", "structures_and_vibrations": "B3LYP-D4 in PySCF, in a C-PCM continuum of water with SMD's radii (but at least 2 Å for metals), then converged the lowest candidates, followed each saddle downhill to both its ends by relaxations in short steps, and gave the vibrations, by differences of its forces. Its basis is def2-SVP on H to F, and def2-TZVP on heavier atoms without the main groups' f functions, with diffuse functions on N, chalcogens and halogens. Every structure, vibration and energy here is from DFT or beyond. ", "energies": "Final energies are single points by PySCF, in the def2-TZVPD basis with density fitting, in SMD's continuum of water at 25 °C, with SMD18's radii for Br and I and at least 2 Å for each metal. Elements past Kr have def2's scalar-relativistic core potentials, and there is no other relativity, no spin–orbit coupling and no counterpoise correction. The second continuum is C-PCM, with 1.2 times the van der Waals radii (1.32 Å for H, and at least 2.4 Å for metals) and no surface tensions. The values in a vacuum are on the same structures. There most ions with two or more negative charges don't bind their last electrons, which only the basis holds in. CCSD(T) is a composite estimate of its basis limit in a vacuum, with ωB97M-V's solvation energy added: Hartree–Fock in quadruple zeta, MP2's correlation extrapolated from triple and quadruple zeta (both by PySCF), and Psi4's DLPNO-CCSD(T) less its local MP2 in triple zeta, with its normal cut-offs, but for a tight one on pairs and looser ones on triples. The bases are jun-cc-pV(n+d)Z for H, B to F and Al to Cl, cc-pwCVnZ for the d block, and aug-cc-pwCVnZ less its highest diffuse shell for the heavier p block, with core potentials from Cu on. The d block's outer cores and the heavier p block's d shells are correlated, and other cores are frozen. On 14 small reactions of ours, the local approximation was 0.014 eV (0.6% of their mean size) from canonical CCSD(T) on average, and at most 0.04 eV (3%), and bound every complex a little too weakly.", "charges_and_bond_orders": "Charges, Wiberg's bond orders (both in intrinsic atomic orbitals) and frontier levels are ωB97M-V's in SMD. Atoms are numbered by their lines in that point's own structure, and angles are in degrees.", "free_energies": "A free energy adds to each method's energy the zero-point and thermal terms of a rigid rotor and harmonic oscillator, with Grimme's free-rotor entropy for soft modes, at 1 mol/L. Each state is the lowest arrangement that was found for it, with no symmetry number or entropy of conformers, so values are for one bond. Changes of conformer and of hydrogen bonds, the moves of protons away from an intermediate's centre or within the reactants' and products' complexes, and a metal's uptake of water are all taken to be fast.", "barriers_and_rates": "The barrier is the largest rise in free energy along the path, from the separate reactants, their complex, or any intermediate that is reached before that rise's top. B3LYP-D4, with estimated thermal terms, judges which minima off the path are so reached. But where such a minimum seemed deep enough to raise the barrier, and its way in lay within about 30 kJ/mol of that top, ωB97M-V at 25 °C settles it for all methods. Every method's barrier is along the path that is lowest by ωB97M-V, which needn't be its own lowest. Rates are Eyring's, with no tunnelling or recrossing. The continuum is that of pure water at 25 °C at every temperature, which is a rough stand-in for a hot or concentrated bath, and its own entropy is counted in the energy. Bringing molecules together costs a gas's entropy here, so a barrier from the separate reactants probably grows too fast with temperature, by roughly 15 kJ/mol in 100 K, and these rates give no reliable activation energy."}, "known_errors": "These calculations missed their check against measurements, in every method. On 31 measured rates of molecules in water, ωB97M-V's barriers are 13 kJ/mol (17%) off on average, which is over a hundredfold in rate. It orders 49 of 53 clearly different pairs of molecules' rates rightly, but its differences are about as far off as the measured ones are large. Against 19 etch rates of Si, Ge and their compounds, each taken as one site's barrier, it's 27 kJ/mol (30%) off, and orders only 16 of 21 clear pairs rightly, so it doesn't predict selectivities. Its 22 activation energies are 30 kJ/mol (51%) too low on average. No molecule tested an oxidation, fluoride's attack on Si, or any bond of Si or Ge but Si–O, and nothing tested HfO₂, ZrO₂, a low-k film or any III–V compound but AlN. For Si–Si and Si–H bonds, ωB97M-V's barriers are 4 kJ/mol (5%) off on average against five etch rates of silicon, in baths with no oxidant. Water's own path also runs in such a bath, so a barrier above water's doesn't mean that this etchant slows the step. In our own tests, three new searches in place of the one, with an earlier and less thorough way of following them up, moved 102 barriers by 4 kJ/mol (6%) on average, 13 of them by over 10, and by at most 26. Converging and vibrating the structures again in a triple-zeta basis on every atom moved 21 smaller cases' barriers by 1.2 kJ/mol (1.4%) on average, and by at most 4. The forces leave out the grid's response. Adding it, on a finer grid, moved 34 structures' free energies by 0.3 kJ/mol on average (0.4% of a typical barrier), and by at most 3.", "separate_reactants": {"about": "The zero of every level is the cluster alone at 1 mol/L, and the etchant together with its waters at 1 mol/L, each in the continuum.", "cluster": {"centre": "Si2", "centre's_charge": 0.78, "centre's_neighbours": [{"atoms": "Si2–H6", "group": "H, which leaves", "length_ang": 1.485, "bond_order": 0.93, "charge": -0.14}, {"atoms": "Si2–O1", "group": "OH", "length_ang": 1.675, "bond_order": 0.74, "charge": -0.91, "hydrogen_bonds_accepted": 0, "angle_from_the_leaving_atom": 104}, {"atoms": "Si2–Ge3", "group": "GeH₃", "length_ang": 2.397, "bond_order": 0.95, "charge": 0.18, "angle_from_the_leaving_atom": 110}, {"atoms": "Si2–Ge4", "group": "GeH₃", "length_ang": 2.397, "bond_order": 0.95, "charge": 0.18, "angle_from_the_leaving_atom": 110}], "highest_filled_eV": -9.087, "lowest_empty_eV": 0.9}, "etchant_with_its_waters": {"molecules": "OH⁻ + 3 H₂O", "highest_filled_eV": -9.85}}, "mechanism": "associative: the centre takes a new group, and the bond breaks afterwards", "lowest_path_found": [{"point": "the reactants' complex", "molecules": "Ge₂SiH₇O⁻ + 4 H₂O", "free_energy_at_25_C_kJ_per_mol": {"ωB97M-V": -14.8, "PBE0-D3(BJ)": -16.5, "r²SCAN-D4": -18.9, "LC-ωPBE-D3(BJ)": -11.0, "ωB97M-V in C-PCM": -17.2}, "energy_without_thermal_terms_by_ωB97M-V_kJ_per_mol": -79.5, "centre": "Si2", "centre's_charge": 0.8, "centre's_neighbours": [{"atoms": "Si2–H5", "group": "H, which leaves", "length_ang": 1.499, "bond_order": 0.88, "charge": -0.18}, {"atoms": "Si2–O1", "group": "O", "length_ang": 1.617, "bond_order": 0.9, "charge": -1.02, "hydrogen_bonds_accepted": 3, "angle_from_the_leaving_atom": 113}, {"atoms": "Si2–Ge3", "group": "GeH₃", "length_ang": 2.404, "bond_order": 0.92, "charge": 0.14, "angle_from_the_leaving_atom": 106}, {"atoms": "Si2–Ge4", "group": "GeH₃", "length_ang": 2.404, "bond_order": 0.92, "charge": 0.14, "angle_from_the_leaving_atom": 107}]}, {"point": "saddle 1", "what": "Between the two ends of its descents, Si2–O7 forms, H10 moves from O6 to O1 and H17 moves from O7 to O6.", "unstable_mode_per_cm": "128i", "that_mode_mostly_changes": ["Si2–O7"], "free_energy_at_25_C_kJ_per_mol": {"ωB97M-V": 42.3, "PBE0-D3(BJ)": 46.4, "r²SCAN-D4": 39.7, "LC-ωPBE-D3(BJ)": 50.5, "ωB97M-V in C-PCM": 30.8}, "energy_without_thermal_terms_by_ωB97M-V_kJ_per_mol": -29.7, "centre": "Si2", "centre's_charge": 0.81, "centre's_neighbours": [{"atoms": "Si2–H5", "group": "H, which leaves", "length_ang": 1.513, "bond_order": 0.84, "charge": -0.23}, {"atoms": "Si2–O1", "group": "OH", "length_ang": 1.675, "bond_order": 0.75, "charge": -0.91, "hydrogen_bonds_accepted": 0, "angle_from_the_leaving_atom": 96}, {"atoms": "Si2–Ge3", "group": "GeH₃", "length_ang": 2.39, "bond_order": 0.93, "charge": 0.17, "angle_from_the_leaving_atom": 102}, {"atoms": "Si2–Ge4", "group": "GeH₃", "length_ang": 2.39, "bond_order": 0.93, "charge": 0.18, "angle_from_the_leaving_atom": 101}, {"atoms": "Si2–O7", "group": "OH", "length_ang": 2.428, "bond_order": 0.16, "charge": -0.91, "hydrogen_bonds_accepted": 2, "angle_from_the_leaving_atom": 177}], "other_changing_bonds": [{"atoms": "O6–H17", "length_ang": 1.031, "bond_order": 0.65}, {"atoms": "O7–H17", "length_ang": 1.521, "bond_order": 0.21}]}, {"point": "intermediate 1", "what": "an adduct", "molecules": "Ge₂SiH₉O₂⁻ + 3 H₂O", "free_energy_at_25_C_kJ_per_mol": {"ωB97M-V": 2.8, "PBE0-D3(BJ)": 9.1, "r²SCAN-D4": 4.5, "LC-ωPBE-D3(BJ)": 16.6, "ωB97M-V in C-PCM": -8.0}, "energy_without_thermal_terms_by_ωB97M-V_kJ_per_mol": -69.6, "centre": "Si2", "centre's_charge": 1.01, "centre's_neighbours": [{"atoms": "Si2–H5", "group": "H, which leaves", "length_ang": 1.498, "bond_order": 0.85, "charge": -0.2}, {"atoms": "Si2–O1", "group": "OH", "length_ang": 1.712, "bond_order": 0.65, "charge": -0.88, "hydrogen_bonds_accepted": 1, "angle_from_the_leaving_atom": 123}, {"atoms": "Si2–Ge3", "group": "GeH₃", "length_ang": 2.582, "bond_order": 0.69, "charge": -0.04, "angle_from_the_leaving_atom": 87}, {"atoms": "Si2–Ge4", "group": "GeH₃", "length_ang": 2.41, "bond_order": 0.89, "charge": 0.1, "angle_from_the_leaving_atom": 115}, {"atoms": "Si2–O6", "group": "OH", "length_ang": 1.794, "bond_order": 0.49, "charge": -0.92, "hydrogen_bonds_accepted": 1, "angle_from_the_leaving_atom": 93}]}, {"point": "saddle 2", "what": "Between the two ends of its descents, Si2–H5 breaks.", "unstable_mode_per_cm": "95i", "that_mode_mostly_changes": ["Si2–H5"], "free_energy_at_25_C_kJ_per_mol": {"ωB97M-V": 43.1, "PBE0-D3(BJ)": 43.2, "r²SCAN-D4": 36.0, "LC-ωPBE-D3(BJ)": 51.6, "ωB97M-V in C-PCM": 35.3}, "energy_without_thermal_terms_by_ωB97M-V_kJ_per_mol": -20.0, "centre": "Si2", "centre's_charge": 1.15, "centre's_neighbours": [{"atoms": "Si2–H5", "group": "H, which leaves", "length_ang": 2.61, "bond_order": 0.11, "charge": -0.49}, {"atoms": "Si2–O1", "group": "OH", "length_ang": 1.686, "bond_order": 0.68, "charge": -0.93, "hydrogen_bonds_accepted": 0, "angle_from_the_leaving_atom": 177}, {"atoms": "Si2–Ge3", "group": "GeH₃", "length_ang": 2.396, "bond_order": 0.9, "charge": 0.13, "angle_from_the_leaving_atom": 69}, {"atoms": "Si2–Ge4", "group": "GeH₃", "length_ang": 2.398, "bond_order": 0.9, "charge": 0.13, "angle_from_the_leaving_atom": 73}, {"atoms": "Si2–O6", "group": "OH", "length_ang": 1.654, "bond_order": 0.76, "charge": -0.93, "hydrogen_bonds_accepted": 0, "angle_from_the_leaving_atom": 85}]}, {"point": "intermediate 2", "what": "an intermediate with the bond broken and a new group on the centre", "molecules": "Ge₂SiH₈O₂ + H⁻ + 3 H₂O", "free_energy_at_25_C_kJ_per_mol": {"ωB97M-V": 25.5, "PBE0-D3(BJ)": 23.8, "r²SCAN-D4": 15.1, "LC-ωPBE-D3(BJ)": 33.2, "ωB97M-V in C-PCM": 16.3}, "energy_without_thermal_terms_by_ωB97M-V_kJ_per_mol": -35.6, "centre": "Si2", "centre's_charge": 1.13, "centre's_neighbours": [{"atoms": "Si2–H5", "group": "H, which leaves", "length_ang": 3.452, "bond_order": 0, "charge": -0.53}, {"atoms": "Si2–O1", "group": "OH", "length_ang": 1.667, "bond_order": 0.74, "charge": -0.9, "hydrogen_bonds_accepted": 1, "angle_from_the_leaving_atom": 81}, {"atoms": "Si2–Ge3", "group": "GeH₃", "length_ang": 2.39, "bond_order": 0.94, "charge": 0.18, "angle_from_the_leaving_atom": 144}, {"atoms": "Si2–Ge4", "group": "GeH₃", "length_ang": 2.402, "bond_order": 0.89, "charge": 0.13, "angle_from_the_leaving_atom": 97}, {"atoms": "Si2–O6", "group": "OH", "length_ang": 1.646, "bond_order": 0.79, "charge": -0.95, "hydrogen_bonds_accepted": 0, "angle_from_the_leaving_atom": 39}]}, {"point": "saddle 3", "what": "Between the two ends of its descents, H17 moves from O6 to H5.", "unstable_mode_per_cm": "1020i", "that_mode_mostly_changes": ["H5–H17", "O6–H17"], "free_energy_at_25_C_kJ_per_mol": {"ωB97M-V": 22.7, "PBE0-D3(BJ)": 18.6, "r²SCAN-D4": 6.8, "LC-ωPBE-D3(BJ)": 31.7, "ωB97M-V in C-PCM": 15.8}, "energy_without_thermal_terms_by_ωB97M-V_kJ_per_mol": -32.8, "note": "By ωB97M-V, with the thermal terms, it lies under a neighbouring minimum, and so is no barrier from that side.", "centre": "Si2", "centre's_charge": 1.16, "centre's_neighbours": [{"atoms": "Si2–H5", "group": "H, which leaves", "length_ang": 3.392, "bond_order": 0, "charge": -0.45}, {"atoms": "Si2–O1", "group": "OH", "length_ang": 1.663, "bond_order": 0.74, "charge": -0.94, "hydrogen_bonds_accepted": 0, "angle_from_the_leaving_atom": 87}, {"atoms": "Si2–Ge3", "group": "GeH₃", "length_ang": 2.411, "bond_order": 0.86, "charge": 0.09, "angle_from_the_leaving_atom": 98}, {"atoms": "Si2–Ge4", "group": "GeH₃", "length_ang": 2.398, "bond_order": 0.92, "charge": 0.16, "angle_from_the_leaving_atom": 143}, {"atoms": "Si2–O6", "group": "OH", "length_ang": 1.627, "bond_order": 0.86, "charge": -1.0, "hydrogen_bonds_accepted": 0, "angle_from_the_leaving_atom": 35}], "other_changing_bonds": [{"atoms": "H5–H17", "length_ang": 1.108, "bond_order": 0.4}, {"atoms": "O6–H17", "length_ang": 1.15, "bond_order": 0.48}], "other_imaginary_modes_counted_as_real_per_cm": ["11i"]}, {"point": "the products' complex", "molecules": "Ge₂SiH₇O₂⁻ + H₂ + 3 H₂O", "free_energy_at_25_C_kJ_per_mol": {"ωB97M-V": -84.5, "PBE0-D3(BJ)": -75.6, "r²SCAN-D4": -89.3, "LC-ωPBE-D3(BJ)": -75.4, "ωB97M-V in C-PCM": -90.5}, "energy_without_thermal_terms_by_ωB97M-V_kJ_per_mol": -130.5, "centre": "Si2", "centre's_charge": 1.18, "centre's_neighbours": [{"atoms": "Si2–H5", "group": "H₂, which leaves", "length_ang": 4.646, "bond_order": 0, "charge": 0.0}, {"atoms": "Si2–O1", "group": "OH", "length_ang": 1.672, "bond_order": 0.73, "charge": -0.94, "hydrogen_bonds_accepted": 0}, {"atoms": "Si2–Ge3", "group": "GeH₃", "length_ang": 2.403, "bond_order": 0.89, "charge": 0.13}, {"atoms": "Si2–Ge4", "group": "GeH₃", "length_ang": 2.417, "bond_order": 0.84, "charge": 0.07}, {"atoms": "Si2–O6", "group": "O", "length_ang": 1.601, "bond_order": 0.95, "charge": -1.08, "hydrogen_bonds_accepted": 2}], "imaginary_modes_counted_as_real_per_cm": ["51i"]}], "barrier": {"at_25_C_kJ_per_mol": {"ωB97M-V": 57.9, "PBE0-D3(BJ)": 62.9, "r²SCAN-D4": 58.6, "LC-ωPBE-D3(BJ)": 62.5, "ωB97M-V in C-PCM": 52.5}, "range_over_the_methods_kJ_per_mol": 10.4, "that_range_as_percent_of_ωB97M-V's_barrier": 18, "by_ωB97M-V_it_runs": "from the reactants' complex to saddle 2", "its_parts_by_ωB97M-V_kJ_per_mol": {"energy_in_a_vacuum": 58.7, "the_continuum": 0.8, "zero_point_energy": -8.5, "thermal_enthalpy": -4.8, "minus_T_times_entropy": 11.7}, "the_same_rise_by_the_structures'_B3LYP-D4_kJ_per_mol": 80.0}, "rates": [{"celsius": 25, "barrier_by_ωB97M-V_kJ_per_mol": 57.9, "log10_of_the_rate_per_second_with_1_mol_per_L_of_etchant": {"ωB97M-V": 2.7, "PBE0-D3(BJ)": 1.8, "r²SCAN-D4": 2.5, "LC-ωPBE-D3(BJ)": 1.8, "ωB97M-V in C-PCM": 3.6}, "log10_of_the_dilute_rate_constant_from_the_separate_reactants_by_ωB97M-V_L_per_mol_s": 5.3}, {"celsius": 80, "barrier_by_ωB97M-V_kJ_per_mol": 59.2, "log10_of_the_rate_per_second_with_1_mol_per_L_of_etchant": {"ωB97M-V": 4.1, "PBE0-D3(BJ)": 3.3, "r²SCAN-D4": 3.9, "LC-ωPBE-D3(BJ)": 3.4, "ωB97M-V in C-PCM": 4.9}}], "net_reaction": {"about": "That bond's reaction with the neutral reagent, between separate molecules in the continuum with no explicit water, each at 1 mol/L but for water, which is pure. Against eight measured equilibria, ωB97M-V's net reactions are 28 kJ/mol (109%) too favourable for the four in which HF replaces a borate's OH, and 6 (47%) off on average for the rest.", "smiles": "O + O[SiH]([GeH3])[GeH3] >> O[Si](O)([GeH3])[GeH3] + [H][H]", "free_energy_at_25_C_kJ_per_mol": {"ωB97M-V": -76.1, "PBE0-D3(BJ)": -67.1, "r²SCAN-D4": -79.2, "LC-ωPBE-D3(BJ)": -71.8, "CCSD(T)": -73.7, "ωB97M-V in C-PCM": -83.6}, "energy_without_thermal_terms_by_ωB97M-V_kJ_per_mol": -62.7}, "starts_in_the_search": 8755, "series": ["Si–H, with OH or GeH₃ on the centre, in which what changes is the number of GeH₃ groups on the centre", "M(OH)–H with two M′H₃ groups, in which what changes is the elements M and M′", "Si(GeH₃)₂(OH)–H with each etchant"], "structures_ang": {"the separate cluster": ["O -0.888 0.195 2.021", "Si 0.234 -0.151 0.826", "Ge 0.859 1.815 -0.393", "Ge -0.575 -1.838 -0.672", "H -1.759 0.521 1.744", "H 1.406 -0.667 1.578", "H 1.937 1.473 -1.443", "H 1.424 2.909 0.540", "H -0.359 2.405 -1.136", "H -1.830 -1.343 -1.421", "H -0.950 -3.135 0.079", "H 0.502 -2.183 -1.724"], "the reactants' complex": ["O -0.731 -0.090 0.720", "Si -0.272 -1.348 -0.185", "Ge -0.927 -1.081 -2.483", "Ge 2.116 -1.628 -0.156", "H -0.862 -2.646 0.275", "O 1.009 0.752 2.530", "O -3.166 0.010 1.758", "O 1.664 2.842 0.765", "O -0.743 2.236 -0.567", "H 1.689 0.064 2.583", "H -2.463 -0.979 -2.658", "H -0.332 0.213 -3.093", "H -0.453 -2.254 -3.377", "H 2.841 -0.407 -0.772", "H 2.674 -1.786 1.281", "H 2.580 -2.871 -0.955", "H 0.861 2.725 0.210", "H -2.251 -0.033 1.349", "H -3.727 0.385 1.063", "H 0.338 0.396 1.871", "H 1.558 2.137 1.443", "H -0.767 1.349 -0.097", "H -0.635 2.014 -1.504"], "saddle 1": ["O 0.140 0.839 -1.807", "Si 1.159 -0.384 -1.287", "Ge 3.006 0.256 0.088", "Ge 0.263 -2.552 -0.832", "H 1.821 -0.628 -2.625", "O -0.744 2.437 0.387", "O -0.016 0.054 0.792", "O -3.454 1.806 0.702", "O -2.471 -0.779 1.021", "H -0.246 1.416 -1.116", "H 3.059 -0.534 1.418", "H 2.912 1.754 0.471", "H 4.388 0.062 -0.592", "H -1.264 -2.605 -1.090", "H 0.883 -3.649 -1.744", "H 0.484 -3.025 0.623", "H -0.393 1.527 0.720", "H -0.105 3.104 0.675", "H 0.485 -0.255 1.559", "H -2.567 2.216 0.612", "H -3.231 0.850 0.797", "H -2.612 -1.415 0.304", "H -1.495 -0.495 0.926"], "intermediate 1": ["O -0.783 -0.797 1.223", "Si 0.892 -0.646 0.903", "Ge 0.791 1.464 2.387", "Ge 1.702 0.705 -0.921", "H 1.946 -1.161 1.835", "O 0.812 -2.181 -0.021", "O -0.784 -2.122 -2.188", "O -1.999 0.387 -2.395", "O -2.316 1.265 0.272", "H -1.168 -1.605 0.844", "H 0.242 1.254 3.847", "H -0.047 2.720 1.938", "H 2.188 2.125 2.685", "H 0.726 1.859 -1.266", "H 1.991 -0.023 -2.265", "H 3.029 1.408 -0.525", "H 1.687 -2.497 -0.291", "H -1.449 -2.814 -2.057", "H -0.192 -2.178 -1.388", "H -1.570 -0.493 -2.288", "H -2.104 0.729 -1.481", "H -1.809 2.066 0.475", "H -1.785 0.537 0.678"], "saddle 2": ["O -1.238 0.409 3.205", "Si -0.829 0.400 1.570", "Ge -2.648 1.383 0.360", "Ge -0.356 -1.870 0.960", "H -0.333 0.392 -0.992", "O 0.519 1.354 1.670", "O 3.327 -0.296 -1.603", "O 0.871 -1.106 -2.517", "O 1.617 1.827 -0.760", "H -2.049 -0.060 3.450", "H -3.814 1.808 1.303", "H -3.261 0.399 -0.662", "H -2.233 2.660 -0.404", "H -0.565 -2.842 2.157", "H -1.270 -2.377 -0.178", "H 1.108 -2.060 0.502", "H 1.013 1.552 0.834", "H 3.577 -0.849 -0.848", "H 2.483 -0.693 -1.940", "H 0.330 -0.505 -1.895", "H 0.619 -2.006 -2.258", "H 0.787 1.278 -0.976", "H 2.343 1.202 -0.978"], "intermediate 2": ["O -0.197 -0.874 -0.968", "Si -0.433 0.758 -0.724", "Ge -2.655 1.246 -1.459", "Ge 1.241 1.952 -1.966", "H 1.493 0.097 2.063", "O -0.321 1.131 0.875", "O -1.633 -2.403 0.967", "O 2.165 -1.428 0.199", "O -0.012 -1.623 3.116", "H 0.696 -1.190 -0.656", "H -2.824 0.934 -2.962", "H -2.988 2.739 -1.252", "H -3.698 0.415 -0.680", "H 1.103 3.481 -1.787", "H 1.152 1.662 -3.483", "H 2.667 1.565 -1.509", "H 0.473 0.721 1.399", "H -1.074 -2.163 1.741", "H -1.214 -1.922 0.224", "H 1.972 -0.820 0.982", "H 2.909 -1.009 -0.261", "H 0.574 -2.331 3.424", "H 0.607 -0.938 2.718"], "saddle 3": ["O -1.993 -0.245 0.264", "Si -0.856 -1.151 -0.543", "Ge 0.917 -1.691 0.999", "Ge -1.970 -3.172 -1.195", "H 0.396 1.768 -1.733", "O -0.273 -0.385 -1.855", "O 2.381 1.792 -0.160", "O -1.166 2.334 0.290", "O 0.975 2.606 2.057", "H -1.752 0.715 0.375", "H 0.444 -2.667 2.104", "H 2.111 -2.381 0.293", "H 1.493 -0.453 1.728", "H -3.111 -2.907 -2.207", "H -2.594 -3.908 0.014", "H -0.990 -4.162 -1.865", "H 0.081 0.708 -1.784", "H 1.622 1.754 -0.808", "H 2.619 0.863 -0.012", "H -0.498 2.483 1.000", "H -0.610 2.226 -0.522", "H 1.569 2.344 1.309", "H 1.205 3.528 2.250"], "the products' complex": ["O -0.482 -1.886 -1.356", "Si -0.982 -0.663 -0.331", "Ge -3.380 -0.730 -0.482", "Ge -0.186 1.414 -1.276", "H 2.296 2.000 1.605", "O -0.449 -0.809 1.171", "O 2.159 -1.124 1.269", "O -0.499 1.423 2.628", "O 2.273 -1.944 -1.330", "H 0.501 -1.967 -1.440", "H -3.980 -2.053 0.060", "H -3.906 -0.569 -1.930", "H -4.027 0.410 0.342", "H 1.344 1.399 -1.530", "H -0.446 2.631 -0.348", "H -0.837 1.776 -2.637", "H -0.490 0.585 2.078", "H 2.531 -0.236 1.386", "H 1.157 -0.986 1.275", "H -0.457 2.134 1.971", "H 2.901 2.031 1.142", "H 2.348 -1.621 -0.394", "H 2.610 -1.216 -1.873"]}, "run_times": ["search by a learned potential (OrbMol-v2) plus a model of solvation, 4 runs (11 to 23 atoms): 19 to 1,115 s each on 16 vCPUs (AMD EPYC, Intel Xeon).", "convergence of saddles, with the descents to their ends, by B3LYP-D4 in C-PCM water, in PySCF, 4 runs (23 atoms): 707 to 1,015 s each on 8 vCPUs (AMD EPYC).", "relaxation of the lowest candidates by B3LYP-D4 in C-PCM water, in PySCF, 5 runs (23 atoms): 34 to 469 s each on 8 vCPUs (AMD EPYC, Intel Xeon).", "vibrations by B3LYP-D4 in C-PCM water, in PySCF, 8 runs (13 to 23 atoms): 135 to 831 s each on 16 vCPUs (AMD EPYC, Intel Xeon).", "def2-TZVPD single points in PySCF, in four functionals in SMD water, and in ωB97M-V also in C-PCM and a vacuum, 14 runs (2 to 23 atoms): 5 to 782 s each on 4 vCPUs (AMD EPYC, Intel Xeon).", "relaxation of the lowest candidates by B3LYP-D4 in C-PCM water, in PySCF, 5 runs (2 to 13 atoms): 12 to 197 s each on 4 vCPUs (AMD EPYC).", "vibrations by B3LYP-D4 in C-PCM water, in PySCF, 4 runs (2 to 12 atoms): 4 to 295 s each on 4 vCPUs (AMD EPYC).", "search by a learned potential (OrbMol-v2) plus a model of solvation, 2 runs (2 to 3 atoms): 10 to 13 s each on 4 vCPUs (AMD EPYC)."]}